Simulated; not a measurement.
{"film": "amorphous Ga–Zn oxide (Ga:Zn = 2:1)", "defect": "an oxygen vacancy", "method": "Plane-wave PAW DFT in VASP 6.6.1, with the potentials In_d, Ga_d_GW, Zn, O and H, at 450 eV, in a periodic amorphous cell of about 72 metal atoms, made self-consistent at the one k-point (¼, ¼, ¼). Each run begins with a rough one in PBEsol, which in a charged cell gives a BRMIX warning, as it starts from neutral atoms. Every run is a single point at a structure that r²SCAN relaxed in our DFT code, in a cell that a learned potential had quenched. A defect's structure is a minimum from a search about one site. It needn't be the lowest there, nor its charge the stable one. The cell has one defect for about 100 O, and a uniform background cancels any charge. Its O are matched to the perfect film's by the least movement, which also names any vacant site, and a distance from the defect is from the nearest of that site and its H. r²SCAN and LAK are meta-GGAs, and HSE06 is a screened hybrid. A hyperfine coupling, as ESR or ENDOR sees it, is between the cell's one unpaired electron and a nucleus, with the atoms at rest, scalar relativity and no spin–orbit coupling. It has an isotropic (Fermi contact) part and a dipolar one, and its principal values include both. The core's polarisation is included for O, and left out for the metals. The nuclear g-factors are 5.586 for ¹H, −0.758 for ¹⁷O, 1.231 for ¹¹⁵In, 1.344 for ⁶⁹Ga and 0.350 for ⁶⁷Zn, from PySCF's table. An atom's spin is that within its own sphere, so the atoms' spins add up to less than one, and H's small sphere holds only about 37% of a neutral H atom's. The spread is the share of the atoms over which the spin lies, by the participation ratio of their spins' sizes. The pattern's standard deviation is that in field of all the ESR lines together, resolved splittings included, from the couplings of all the cell's In, Ga and H, taken as those isotopes, over all directions, at a g of 2 and in a much greater field. It isn't one line's width, and where one nucleus gives most of it, ESR may see separate lines. In, Ga and Zn count as bonded to O within 2.65, 2.35 and 2.5 Å, and to H within 2.45, 2.2 and 2.25, and H to O within 1.3.", "film's_making": "The film is modelled by 8 cubic, periodic and stoichiometric cells of 168 atoms, with no surface and no hydrogen of their own. A learned potential cooled each from a melt, at 10 K/ps from 1,900 to 700 K, at no pressure. r²SCAN relaxed the cells to zero pressure, though a cube keeps a shear stress of about 1 GPa, and aged them: it put a vacancy (neutral, and +2) or a proton at each O, or a hydride beside each metal atom, relaxed, undid that and relaxed again, and kept any form that was over 0.04 eV lower with no O–O or metal–metal bond. A wider search can still find lower ones. A sputtered or ALD film isn't made so, and its structure may differ.", "known_errors": "Such a form is almost never the stable one, and many sites have none. Of about 2,100, 99% lay over the mean of the two neighbouring charges in HSE06, and a neutral H atom by 1.7 to 3.2 eV. In eight small radicals in r²SCAN, each element's largest principal values were on average within 3% of those of PySCF with all electrons. In another, whose spin lies in a p orbital of O, r²SCAN's isotropic part there was 50% too large, and HSE06's 4%. At a Zn with spin in its d shell, the core's term that is left out can exceed the isotropic coupling. In six defects' cells in r²SCAN, four k-points moved the largest isotropic coupling by at most 3%, though in three the gap closed, so a larger cell, which wasn't tried, might not hold the electron so. LAK's and HSE06's values are at r²SCAN's structure, and would differ at their own. No second code has repeated a film.", "lab_check": "Against the largest principal values at ten nuclei, of interstitial Zn in ZnSe, H in CaF₂, muonium in MgO and the radicals ZnH, GaO and InO, HSE06's median miss was 5%, with eight within 30%, which passes our bars of 15% and three quarters. r²SCAN's was 5%, and LAK's 6%. But the only Ga and In among them, in GaO and InO, were 46 and 68% too small in HSE06, 30 and 44% in r²SCAN, and 10 and 12% in LAK. We found no measured coupling of a vacancy, or in a film.", "series": "Hyperfine couplings: oxygen vacancies in amorphous Ga–Zn oxide (Ga:Zn = 2:1)", "cell": {"name": "cell 1, site 101", "atoms_with_no_defect": "Ga48 Zn24 O96", "side_Å": 12.83, "film's_density_g/cm³": 5.08}, "charge": "+1", "metals_about_the_vacant_site_in_the_perfect_film": "Ga2Zn", "atoms_within_4_Å_of_the_defect_or_described_below,_by_their_numbers_in_this_cell,_xyz_in_Å": "the vacant site: 0.00 0.00 0.00; Ga 42: -0.37 -1.74 -0.19; Zn 67: -1.36 1.42 -1.30; O 75: -1.63 -1.64 1.16; O 162: 2.44 0.09 1.28; O 77: -2.52 -0.15 -1.44; Ga 10: 1.37 0.89 2.53; O 143: 0.96 -2.74 0.82; O 118: 0.10 1.95 -2.39; Ga 2: -2.25 -0.24 2.18; Ga 6: 2.52 -1.76 0.97; O 132: -0.07 -0.07 3.23; O 137: -1.67 2.87 -0.12; O 142: 0.75 2.53 2.03; O 106: -1.91 1.55 2.25; O 135: -0.64 -3.12 -1.39; Ga 14: -0.69 3.45 1.30; O 166: 3.69 0.88 -1.09; Ga 15: 0.65 -4.61 1.00; Zn 61: -1.67 -3.24 2.32", "electrons": "one more than O²⁻, OH⁻, H⁻ and H₂ need", "spin's_spread": {"r²SCAN": 0.02, "LAK": 0.022, "HSE06": 0.018}, "atom_with_the_most_spin_in_its_sphere": {"r²SCAN": "Ga 42", "LAK": "Ga 42", "HSE06": "Ga 42"}, "nuclei,_which_are_any_H_and_the_atoms_with_the_most_spin_or_contact_density": [{"nucleus": "⁶⁹Ga of atom 42", "neighbours": "O at 1.85, 1.85 and 1.95 Å; nearest metal Ga at 3.12 Å", "from_the_defect_Å": 1.79, "in_the_perfect_film": "O at 1.82, 1.82, 1.84 and 1.93 Å; nearest metal Ga at 3.14 Å", "moved_from_there_Å": 0.17, "spin_in_s,_p_and_d": {"r²SCAN": "0.172 0.134 0.001", "LAK": "0.173 0.128 -0.001", "HSE06": "0.178 0.135 0.004"}, "isotropic_coupling_MHz": {"r²SCAN": 3353, "LAK": 3433, "HSE06": 3450}, "principal_values_MHz": {"r²SCAN": [3271, 3273, 3516], "LAK": [3349, 3349, 3601], "HSE06": [3365, 3366, 3618]}}, {"nucleus": "¹⁷O of atom 75", "neighbours_(and_how_many_O_each_metal_has)": "Ga at 1.84 Å (4 O), Ga at 1.85 Å (3 O), Zn at 1.97 Å (4 O)", "from_the_defect_Å": 2.59, "in_the_perfect_film": "Ga at 1.82 Å (4 O), Ga at 1.88 Å (5 O), Zn at 1.95 Å (4 O)", "moved_from_there_Å": 0.22, "spin_in_s,_p_and_d": {"r²SCAN": "0.007 0.059 0.000", "LAK": "0.007 0.063 0.000", "HSE06": "0.007 0.057 0.000"}, "isotropic_coupling_MHz": {"r²SCAN": -62.2, "LAK": -62.7, "HSE06": -63.3}, "principal_values_MHz": {"r²SCAN": [-49.7, -50.4, -86.5], "LAK": [-50.5, -51.1, -86.4], "HSE06": [-51.0, -51.8, -87.1]}}, {"nucleus": "¹⁷O of atom 135", "neighbours_(and_how_many_O_each_metal_has)": "Ga at 1.85 Å (3 O), Ga at 1.87 Å (4 O), Ga at 1.99 Å (5 O)", "from_the_defect_Å": 3.48, "in_the_perfect_film": "Ga at 1.82 Å (4 O), Ga at 1.88 Å (4 O), Ga at 2.06 Å (5 O)", "spin_in_s,_p_and_d": {"r²SCAN": "0.006 0.048 0.000", "LAK": "0.007 0.053 0.000", "HSE06": "0.007 0.046 0.000"}, "isotropic_coupling_MHz": {"r²SCAN": -57.1, "LAK": -59.0, "HSE06": -56.9}, "principal_values_MHz": {"r²SCAN": [-46.9, -47.2, -77.2], "LAK": [-48.4, -49.0, -79.5], "HSE06": [-47.0, -47.2, -76.5]}}, {"nucleus": "⁶⁷Zn of atom 67", "neighbours": "O at 1.90, 1.90 and 1.95 Å; nearest metal Zn at 2.99 Å", "from_the_defect_Å": 2.35, "in_the_perfect_film": "O at 1.93, 1.94, 1.99 and 2.06 Å; nearest metal Zn at 3.12 Å", "moved_from_there_Å": 0.38, "spin_in_s,_p_and_d": {"r²SCAN": "0.001 0.002 0.005", "LAK": "0.000 0.001 0.006", "HSE06": "0.002 0.003 0.004"}, "isotropic_coupling_MHz": {"r²SCAN": 6.7, "LAK": 2.2, "HSE06": 7.1}, "principal_values_MHz": {"r²SCAN": [5.2, 6.0, 8.9], "LAK": [0.5, 1.4, 4.6], "HSE06": [5.7, 6.4, 9.2]}}, {"nucleus": "⁶⁹Ga of atom 15", "neighbours": "O at 1.83, 1.84, 1.84 and 1.90 Å; nearest metal Zn at 3.00 Å", "from_the_defect_Å": 4.76, "in_the_perfect_film": "O at 1.83, 1.84, 1.84 and 1.90 Å; nearest metal Zn at 3.02 Å", "moved_from_there_Å": 0.06, "spin_in_s,_p_and_d": {"r²SCAN": "0.004 0.003 0.001", "LAK": "0.003 0.003 0.001", "HSE06": "0.003 0.003 0.001"}, "isotropic_coupling_MHz": {"r²SCAN": 73.8, "LAK": 65.5, "HSE06": 63.5}, "principal_values_MHz": {"r²SCAN": [70.8, 71.2, 79.3], "LAK": [62.4, 62.8, 71.3], "HSE06": [60.5, 60.9, 68.9]}}, {"nucleus": "⁶⁷Zn of atom 61", "neighbours": "O at 1.91, 1.94, 1.97 and 2.02 Å; nearest metal Ga at 2.97 Å", "from_the_defect_Å": 4.32, "in_the_perfect_film": "O at 1.91, 1.92, 1.95 and 2.03 Å; nearest metal Ga at 2.93 Å", "moved_from_there_Å": 0.12, "spin_in_s,_p_and_d": {"r²SCAN": "0.002 0.002 0.002", "LAK": "0.002 0.002 0.002", "HSE06": "0.002 0.002 0.001"}, "isotropic_coupling_MHz": {"r²SCAN": 8.7, "LAK": 7.7, "HSE06": 7.8}, "principal_values_MHz": {"r²SCAN": [7.9, 8.2, 10.0], "LAK": [6.9, 7.2, 9.1], "HSE06": [7.2, 7.3, 9.0]}}], "ESR_pattern's_standard_deviation_mT": {"whole": {"r²SCAN": 134.1, "LAK": 137.2, "HSE06": 137.9}, "without_the_nucleus_that_adds_most": {"r²SCAN": 3.4, "LAK": 3.0, "HSE06": 2.9}}, "run_times": ["r²SCAN single point with spin, and hyperfine couplings, in VASP (167 atoms): 1,551 s on 16 vCPUs (AMD EPYC).", "LAK single point with spin, and hyperfine couplings, in VASP (167 atoms): 2,063 s on 16 vCPUs (AMD EPYC).", "HSE06 single point with spin, and hyperfine couplings, in VASP (167 atoms): 3,286 s on 32 vCPUs (Intel Xeon)."]}